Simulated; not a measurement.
{"formula": "AuGaS2", "space_group": "Cc", "property": "point defect", "of": {"defect": "F on S's site", "site": ["S", "4a", 0.1691, 0.38, 0.1793]}, "method": {"name": "r²SCAN supercell at one k-point, searched from several starting structures in PBEsol, corrected for its size, and set against HSE06's band edges", "program": "VASP 6.6.1, with our DFT code for the band edges and the permittivity, and pydefect 0.10.1 for the correction"}, "notes": ["F₂ is taken as no richer than at 1000 K and 1 bar, and all else is at 0 K.", "The remaining notes are on the crystal's structure and ground state.", "The gap in r²SCAN is typically 20 to 30% too narrow, by our tests.", "With spin–orbit coupling a gap in r²SCAN is usually too narrow, so it needn't be nearer the real one than the gap without."], "caution": "Some of these results are doubtful; see the notes after them.", "values": {"host_band_gap_eV": 2.15, "stable_charges": [1, -1, -3], "further_charges_may_be_stable": true, "transition_levels": [{"charges": "+1/-1", "above_valence_band_eV": 0.96, "below_conduction_band_eV": 1.19}, {"charges": "-1/-3", "above_valence_band_eV": 1.98, "below_conduction_band_eV": 0.17}], "formation_energy_with_fermi_level_at_valence_band_top_eV": {"+1": 1.0, "-1": 2.92, "-2": 4.94, "-3": 6.87}, "formation_energy_with_fermi_level_in_mid_gap_eV": 1.84, "growth_for_these_energies": {"favours_the_defect": "most", "chemical_potentials_from_elements_at_0_K_eV": {"F": -3.36, "S": -0.34}, "in_equilibrium_with": ["the phases into which the crystal would decompose, in its place", "elemental Au", "solid Au₂S from the Materials Project", "solid Ga₂S₃ from the Materials Project", "solid GaF₃ from the Materials Project"]}}, "structure": {"cell": {"a": 8.648, "b": 8.611, "c": 6.265, "beta": 131.18}, "sites": [["Au", "4a", 0, 0.0125, 0], ["Ga", "4a", 0.0865, 0.3797, 0.4597], ["S", "4a", 0.1691, 0.38, 0.1793], ["S", "4a", 0.2568, 0.1706, 0.7707]], "relaxed_in": "r²SCAN", "starting_structure": "a calculated one from the Alexandria database"}, "ground_state": {"method": "r²SCAN", "program": "our DFT code", "energy_above_hull_meV_per_atom": 34, "magnetic_order": "none"}, "notes_on_the_results": {"notes": ["Charges from +1 to −3 were calculated, in a supercell of 48 atoms whose images lie 10.6 Å apart. There, at one mean-value k-point, away from Γ, VASP relaxed 21 defect structures with PBEsol, and then, with r²SCAN, the best at each charge that the defect held. A relaxation stops, often at its first step in the second functional, once it is predicted to gain under 4 meV more in the first or 8 meV in the second, and that gain is counted. One that runs out of steps may have up to 50 meV left. The size correction (after Kumagai and Oba) uses a static permittivity of 8.5 to 10.8 by axis. Of two sites it is on the one that is lowest at a charge of +1, by 0.55 eV in PBEsol. Its other charges were started only there, and on another site its levels may differ.", "Aligned by the mean electrostatic potential, HSE06's valence-band top lies 0.33 eV below r²SCAN's, and its conduction-band bottom 0.09 eV above r²SCAN's, whose gap is 1.72 eV with the supercell's settings. These values leave out spin–orbit coupling, which narrows the ground state's gap by 0.15 eV. Unless it is said below, a deep level stays put while those edges move, so its depth changes by that edge's shift.", "The level (+1/−1) takes more than one electron at once (negative U), and there the charge 0 lies 0.45 eV higher with its hole self-trapped (and its self-interaction taken out). The level (−1/−3) takes more than one electron at once, but there the charge −2 lies 0.05 eV higher, so near that a negative U isn't shown.", "At a charge of +1, it has 2 Ga at 1.96 Å, where S had 2 Ga at 2.29 to 2.32 Å and 1 Au at 2.35 Å (of which 1 Au is now 3.69 Å away), and lies 0.7 Å off the site, and one Au atom has moved 1.5 Å away from the defect's site. At a charge of −1, it has 2 Ga at 2.02 Å, where S had 2 Ga at 2.29 to 2.32 Å and 1 Au at 2.35 Å (of which 1 Au is now 3.06 Å away), and lies 1.2 Å off the site. At a charge of −3, it has 2 Ga at 1.93 to 2.15 Å, where S had 2 Ga at 2.29 to 2.32 Å and 1 Au at 2.35 Å (of which 1 Au is now 3.21 Å away), and lies 1.6 Å off the site, and one Ga atom has moved 1.7 Å towards the defect's site.", "These energies put the crystal 34 meV per atom above its competing phases of other formulas, so it is taken as level with them, which narrows the chemical potentials' range or fixes them.", "The following capture's numbers are only for information, and aren't settled, since one of its two states is never stable. At a charge of 0 the defect can capture an electron from the conduction-band bottom, which frees 1.64 eV. The atoms then move, by 13.1 amu^½ Å in mass-weighted distance, and give 0.78 eV to phonons, so the emission peaks at 0.86 eV. Of that relaxation, 0.09 eV is the correction for the cell's size, mostly for the ions' polarisation beyond it. The motion and its forces are only those within the cell. By the forces that set off that motion, the phonons' mean energy is 23 meV, and so the Huang–Rhys factor is 35. That makes the band 0.31 eV wide at half its height in the cold, and 0.49 eV at 300 K. The two states' parabolas cross 0.24 eV up, which is the classical barrier to capture without light. Any error in HSE06's gap passes into these energies. This capture is at the level (0/−1), 0.51 eV above the valence-band top and 1.64 eV below the conduction-band bottom. That isn't among the levels above, since the state at a charge of 0 misses being stable by 0.45 eV where it comes nearest. In that state the hole traps itself. 35% of its orbital is on one Au, with 13% on one Ga, 18% in all on two S and 7% on one F nearby. The Au's bond to S, of 2.52 Å, shortens by 0.10 Å.", "That near the conduction-band bottom, and at so high a charge, (−1/−3) may not lie in the gap at all, given the error of the correction for the cell's size.", "With the Fermi level at the valence-band top, the formation energy is 2.41 eV at a charge of 0. By these runs that charge is never stable.", "The size correction reaches 2.0 eV, so the energy at a charge of −3 is less sure. Only the nearest neighbours are listed, so longer bonds may be left out.", "The remaining notes are on the crystal's structure and ground state.", "Learned potentials relaxed some other structures of this formula and put them higher, and DFT didn't calculate them, so one may still be lower."], "on_the_method": {"known_error": "Twenty donors' levels were 0.15 eV from measured ones on average, but the seven deeper than 0.1 eV were 0.4 off and the worst 1.4; formation energies were 0.5 eV off for Schottky and Frenkel pairs, nearly all in halides, and a like calculation of neutral oxygen vacancies was 0.8 eV off."}}, "run_times": {"this_property": ["Our DFT code, r²SCAN single point (8 atoms, 60 k-points): 22 s on 4 vCPUs (Intel Xeon).", "Our DFT code, HSE06 single point with band energies (8 atoms, 60 k-points, bands at 4 k-points): 75 s on 16 vCPUs (Intel Xeon).", "Our DFT code, r²SCAN single point with band energies (8 atoms, 5×5×5 k-mesh, bands at 4 k-points): 6 s on 4 vCPUs (AMD EPYC).", "Our DFT code, r²SCAN DFPT Γ-point phonons, permittivity and Born charges with their ground state (8 atoms, 100 k-points, further k-points of its own for the field's response): 90 s on 16 vCPUs (Intel Xeon).", "pydefect, finite-size charge corrections, 25 runs: 2 to 3 s each on 4 vCPUs (AMD EPYC), summing to 51 s.", "Its runs, timed or not, include those on the perfect crystal, and any on an element, but not those behind its hull of competing phases."]}}